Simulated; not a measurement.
{"formula": "Sr4CoO6", "space_group": "R-3c", "property": "surface energy and band edges", "of": {"face": "(1 1 -2 0)", "terminations": ["half a plane of Sr2Co2, with 2 O at 0.62 Å beneath it as cut", "half a plane of Sr2Co2, with 2 O at 0.62 Å beneath it as cut"]}, "method": {"name": "r²SCAN+U (U = 2.3 eV on Co) on a slab", "program": "dft"}, "notes": ["The cut leaves half of one plane on each side, and a face that ends in a whole plane can have very different values.", "The cut breaks 18.4 Sr–O (2.43 to 2.68 Å) and 9.2 Co–O (1.95 to 1.96 Å) bonds per nm², for the two new faces together.", "The slab's two sides end in the same planes, but their atoms may lie differently, so its energy and stress are their means, and any pair of numbers has one for each.", "In the slab, the orbitals that have a U started from the crystal's own filling. The free atoms were slightly shaken. The outer ions' other fillings weren't searched, and one may lie lower.", "The slab is bare and stoichiometric. A learned potential (PET-OMat) chose its cut and starting positions, from which r²SCAN+U relaxed it.", "The remaining notes are on the crystal's structure and ground state.", "In our tests on oxides, the gap in r²SCAN with a U missed measured ones by 0.5 eV on average, and was about as often too wide as too narrow.", "r²SCAN+U can choose the wrong magnetic order, or give one to a crystal that really has none."], "caution": "Some of these results are doubtful; see the notes after them.", "values": {"mean_surface_energy_J_per_m2": null, "ionisation_energy_eV": null, "electron_affinity_eV": null}, "structure": {"cell": {"a": 9.593, "c": 11.82}, "sites": [["Sr", "6a", 0, 0, 0.25], ["Sr", "18e", 0.3703, 0, 0.25], ["Co", "6b", 0, 0, 0], ["O", "36f", 0.0244, 0.1777, 0.4048]], "relaxed_in": "r²SCAN+U (U = 2.3 eV on Co)", "starting_structure": "a guess, made by putting other elements into another crystal's structure, and relaxing or resizing it with learned potentials", "slab": {"atoms": 66, "thickness_A": 14.4, "surface_cell": {"a": 6.79, "b": 9.63, "gamma": 89.6}}}, "ground_state": {"method": "r²SCAN+U", "program": "dft", "energy_above_hull_meV_per_atom": 20, "magnetic_order": "ferromagnetic", "kind_of_order_is_decided_in_this_method": false}, "notes_on_the_results": {"notes": ["Those differ slightly, which adds to the error of any difference between the runs, and can by itself fail a check.", "The slab, or the cell that it's set against, may not have kept the crystal's state of spins and orbitals. So its figures are unreliable, and none is given as a value.", "The remaining notes are on the crystal's structure and ground state.", "The magnetic order is undecided, since the lowest states are too close to rank with confidence.", "The gap depends on the order: in r²SCAN+U and on the same k-points, another state, with opposed spins and no net moment, has a gap that is 0.12 eV wider."], "on_the_method": {"known_error": "None applies, since it gives no value."}}, "run_times": {"this_property": ["The learned potential PET-OMat, first guess at the structure, which DFT may not use (22 atoms): 10 s on 4 vCPUs (Intel Xeon).", "The learned potential PET-OMat, screening and relaxations of candidate slabs, 5 runs: from 49 s (at most 96 atoms, 1 face) to 7.2 min (at most 96 atoms, 10 faces) on 16 vCPUs (AMD EPYC), summing to 16 min.", "r²SCAN+U relaxation in a fixed cell, 11 runs (spin-polarised): from 53 s (22 atoms, 45 k-points, 5 steps) to 32 min (110 atoms, 12 k-points, cell with vacuum, 17 steps) on 16 vCPUs (Intel Xeon), summing to 83 min.", "r²SCAN+U single point, 18 runs (spin-polarised): from 13 s (22 atoms, 45 k-points) to 24 min (110 atoms, 9 k-points, cell with vacuum) on 16 vCPUs, summing to 82 min.", "r²SCAN+U single point (22 atoms, 36 k-points, spin-polarised): 51 s on 4 vCPUs (Intel Xeon).", "r²SCAN+U single point with band energies, 2 runs (110 atoms, bands at 17 k-points, spin-polarised, cell with vacuum): 12 min (15 k-points) and 15 min (9 k-points) on 16 vCPUs (Intel Xeon).", "r²SCAN+U single point with band energies (22 atoms, 3×3×3 k-mesh, bands at 1 k-point, spin-polarised): 29 s on 4 vCPUs (Intel Xeon).", "HSE06 single point with band energies (22 atoms, 3×3×3 k-mesh, bands at 2 k-points, spin-polarised): 89 s on 16 vCPUs (Intel Xeon).", "HSE06 single point, unfinished, 2 runs (66 atoms, spin-polarised, cell with vacuum): 10 h (6 k-points) and 20 h (4 k-points) on 16 vCPUs (Intel Xeon).", "r²SCAN+U relaxation in a fixed cell, with its SCF unconverged (66 atoms, 6 k-points, spin-polarised, cell with vacuum): 15 min on 16 vCPUs (Intel Xeon).", "r²SCAN+U relaxation in a fixed cell (66 atoms, 6 k-points, spin-polarised, cell with vacuum, 17 steps): 4.1 h on 32 vCPUs (Intel Xeon).", "r²SCAN+U single point, unfinished (110 atoms, 48 k-points, spin-polarised, cell with vacuum): 67 min on 32 vCPUs (Intel Xeon).", "HSE06 single point, with its SCF unconverged (66 atoms, 6 k-points, spin-polarised, cell with vacuum): 17 min on 16 vCPUs (Intel Xeon).", "Together these used 712 vCPU-hours.", "These runs were for 6 cuts of its faces together."]}}